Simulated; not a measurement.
{"formula": "Ca2RuInN", "space_group": "P4/mmm", "property": "relaxed structure and formation energy", "method": {"name": "r²SCAN", "program": "dft", "known_error": "On compounds other than oxides and halides in our tests, it missed measured formation enthalpies by 0.06 eV per atom and volumes by 1.6% on average. Its competing phases and elements may have used any of our builds. Put on one zero, their energies agreed within 0.13 meV per atom in nine of ten, but about one magnetic run in fifty ended in another state."}, "notes": ["A learned potential took the relaxation's first steps, and DFT finished it. No distortion of lower symmetry was looked for, except any that an order of spins or orbitals brings, so the crystal may be unstable against one.", "The hull is built from a list of measured and predicted phases of these elements, in the same method. Most of those were relaxed by a learned potential and then loosely by DFT, which in a few left the potential's cell as it was.", "In our tests the cohesive energies of 22 transition metals missed by 0.4 eV per atom on average, and a compound carries its elements' errors in proportion.", "The states at the Fermi level are averaged over about 0.1 eV.", "Our list of phases has no other structure of this formula, so none was compared."], "values": {"formation_energy_eV_per_atom": -0.594, "energy_above_hull_meV_per_atom": 83, "cohesive_energy_eV_per_atom": 4.12, "band_gap_eV": 0.0, "states_at_fermi_level_per_eV_per_atom": 0.26, "unenhanced_sommerfeld_coefficient_mJ_per_K2_per_mol_of_atoms": 0.61, "density_g_per_cm3": 5.27, "volume_Å3_per_atom": 19.54, "magnetic_order": "none", "dimensions_of_bonding": 3, "is_polar": false, "nearest_neighbours_Å": {"Ru–N": 1.91, "Ca–N": 2.53, "Ca–In": 3.17}, "neighbours": {"Ca": "2 N at 2.53 Å (180° apart), 4 Ru at 3.17 Å and 4 In at 3.17 Å", "Ru": "2 N at 1.91 Å (180° apart), 8 Ca at 3.17 Å and 4 In at 3.57 Å", "In": "8 Ca at 3.17 Å and 4 Ru at 3.57 Å", "N": "2 Ru at 1.91 Å (180° apart) and 4 Ca at 2.53 Å [NRu₂Ca₄ octahedron]"}, "shortest_distances_of_other_pairs_Å": {"Ca–Ca": 3.57, "Ru–Ru": 3.83, "In–In": 3.83}, "lowest_mixture_of_other_formulas": [{"formula": "Ca19In8N7", "space_group": "Fm-3m", "share_of_atoms": 0.425, "formation_energy_eV_per_atom": -0.843, "structure_is_from": "the Materials Project"}, {"formula": "Ca3RuN3", "space_group": "Cmcm", "share_of_atoms": 0.263, "formation_energy_eV_per_atom": -0.874, "structure_is_from": "Alexandria"}, {"formula": "Ru", "share_of_atoms": 0.163}, {"formula": "CaIn2", "space_group": "P6_3/mmc", "share_of_atoms": 0.15, "formation_energy_eV_per_atom": -0.594, "structure_is_from": "the Materials Project"}], "energy_above_that_mixture_meV_per_atom": 83}, "structure": {"cell": {"a": 5.051, "c": 3.829}, "sites": [["Ca", "2e", 0, 0.5, 0.5], ["Ru", "1a", 0, 0, 0], ["In", "1c", 0.5, 0.5, 0], ["N", "1b", 0, 0, 0.5]], "relaxed_in": "r²SCAN", "before_relaxation": {"source": "a calculated one from the Alexandria database", "space_group": "P4/mmm", "cell": {"a": 5.078, "c": 3.866}, "sites": [["Ca", "2e", 0, 0.5, 0.5], ["Ru", "1a", 0, 0, 0], ["In", "1c", 0.5, 0.5, 0], ["N", "1b", 0, 0, 0.5]]}}, "notes_on_the_results": {"notes": ["The formation energy is relative to fcc Ca, hcp Ru, tetragonal In and N₂ molecules.", "No lower state came from starting with parallel or opposed spins."]}, "run_times": {"relaxation_and_ground_state": ["The learned potential PET-MAD, first guess at the structure, which DFT may not use (5 atoms): 16 s on 4 vCPUs (AMD EPYC).", "r²SCAN single point, 11 runs: from 6 s (5 atoms, 300 k-points, light settings) to 16 s (10 atoms, 192 k-points, spin-polarised, light settings) on 4 vCPUs (AMD EPYC), summing to 1.8 min.", "r²SCAN relaxation, 2 runs (5 atoms, 4 steps): 9 s (384 k-points) and 16 s (882 k-points) on 4 vCPUs (AMD EPYC).", "r²SCAN single point with band energies (5 atoms, 432 k-points, bands at 213 k-points): 13 s on 4 vCPUs (AMD EPYC).", "Together these used 11 vCPU-minutes."]}}